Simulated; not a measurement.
{"formula": "TlCl", "space_group": "Pm-3m", "property": "the gap in a hybrid whose share of exact exchange follows the crystal's screening", "method": {"name": "a dielectric-dependent hybrid, starting from the crystal as relaxed in r²SCAN+rVV10", "program": "dft", "run_in": "DD-r²SCANH with spin–orbit coupling", "in_general": "DD-r²SCANH is r²SCAN with a share 1/ε∞ of exact exchange at every range. Elements beyond Ni bring spin–orbit coupling, except beside some lanthanides. Zero-point motion, narrowing wide gaps by up to 1 eV, is omitted. Allowing for both, over 39 solids (Riemelmoser et al., 2026, Nat. Commun. 17, 8323) its mean error was 0.1 eV for gaps under 4.5 eV and 0.4 above. HSE06 rivals it only below 2 eV. The DFT code gives the permittivity and the levels, and our own scripts find the band edges among them.", "caveats": ["This hybrid has no fitted number, but its authors chose r²SCAN as its base by agreement with measured band gaps, and this crystal may have been among those compared."]}, "notes": ["That share is the inverse of the electronic permittivity, which by perturbation theory in r²SCAN is 5.11."], "values": {"band_gap_by_DD-r²SCANH_in_eV": 2.82, "excess_of_the_least_direct_gap_over_the_band_gap_by_DD-r²SCANH_in_eV": 0.39, "electronic_permittivity_by_r²SCAN": 5.11}, "structure": {"cell": {"a": 3.794}, "sites": [["Tl", "1a", 0, 0, 0], ["Cl", "1b", 0.5, 0.5, 0.5]], "relaxed_in": "r²SCAN+rVV10", "starting_structure": "a measured one from the Crystallography Open Database"}, "notes_on_the_results": {"notes": ["The DFT code calculated the crystal as relaxed in r²SCAN+rVV10, with no atom moved, in the dielectric-dependent hybrid DD-r²SCANH, which here is r²SCAN with 19.6% exact exchange at every range.", "Band gap in DD-r²SCANH, with spin–orbit coupling: 2.82 eV, indirect, from X to R. The least direct gap is 3.22 eV, at X. Without the coupling the band gap is 3.40 eV, and direct."]}, "run_times": {"this_calculation": ["r²SCAN DFPT permittivity and Born charges with their ground state (2 atoms, 256 k-points, 256-point k-mesh for the field's response in a reduced basis): 18 s on 4 vCPUs (AMD EPYC).", "r²SCAN-based global hybrid single point with band energies (2 atoms, 256 k-points, bands at 1 k-point): 6 s on 16 vCPUs (Intel Xeon).", "r²SCAN+SOC single point with band energies (2 atoms, 108 k-points, with a search for the band edges over many further k-points): 5 s on 4 vCPUs (AMD EPYC).", "r²SCAN-based global hybrid+SOC single point (2 atoms, 256 k-points): 12 s on 16 vCPUs (Intel Xeon).", "Together these used 6.3 vCPU-minutes."]}}